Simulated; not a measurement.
{"title": "Cl₂ breaking its Cl–Cl bond, on a free monolayer of WS₂", "sort": "an etchant's dissociation", "process": "chemical etching, by neutral molecules or atoms in a vacuum, with no ions, light or solvent", "equation": "the surface + Cl₂(g) → Cl (held as an anion, with a Bader charge of -0.6, near the surface but with no covalent bond to it) + Cl (on 1 S)", "notation": "A star marks an atom that is bound to the rest of the solid, a dot a dangling bond, and (g) one molecule or atom in the gas.", "surface": "a free monolayer of WS₂.", "molecules": ["Cl₂, chlorine"], "series": [{"series": "A molecule breaks one of its bonds on a bare surface (the surface: a free monolayer of WS₂)", "what_changes": "the etchant", "here": "Cl₂"}, {"series": "A molecule breaks one of its bonds on a bare surface (the etchant: Cl₂)", "what_changes": "the surface and its site", "here": "a free monolayer of WS₂"}], "method": {"slab": "The sheet has the bulk crystal's lattice, and one atom is held so that it can't drift. For this record DFT relaxed all but the 1 held atoms of the slab's 48 (W₁₆S₃₂), in a periodic cell of 12.68 by 12.68 Å at 120° (1.39 nm²) that is 20 Å high.", "dft": "Plane-wave PAW DFT, with a cutoff of 510 eV (around which the plane waves fade out), a 2×2 mesh of k-points shifted from Γ by 0.5 and 0.5 of a step, Gaussian smearing of 0.01 eV and a dipole correction. Each gas is one molecule in a box, at the same cutoff. Structures were converged on r²SCAN+rVV10's own forces, to 0.03 eV/Å unless a doubt says otherwise, by our optimiser, in which a learned potential only chooses the next point. Each energy is then a single point with a search for lower electronic states, magnetic ones included. The values in HSE06-D3(BJ), rev-vdW-DF2 and RPBE are such single points on r²SCAN+rVV10's structures, and not those methods' own minima or saddles. RPBE has no dispersion term, so can put a state that dispersion binds, as it does a large adsorbed molecule, far too high.", "search": "Paths were searched with the potential PET-MAD (PET-MAD-S 1.6, learned from r²SCAN without spin), with D3(BJ) added. From 2 choices of reacting atoms it relaxed 122 poses with the bonds half made, tried to climb from 17 of them to saddles, and drove the bonds from 10 other starts, and found 15 paths, repeats included. The choices were of these sorts: with only Cl drawn to S; with Cl drawn to S and Cl to S. 5 of the lowest paths were then tried in DFT. The record gives one that runs downhill from the gas if there is one, and otherwise the lowest, preferring those without side reactions. Each saddle has a negative curvature in DFT, and was followed down on both sides. A lower path, or another reaction altogether, may exist. Any barrier between the gas and the path's start wasn't searched for in DFT. Beside those counts, a second search from 39 new starts, with another learned potential, offered DFT two further paths. The lowest product was sought from poses of the whole gas, and then by 352 relaxations in another learned potential, with the fragments set down at random sites or as in like cases' products. DFT relaxed 2 of the forms that those searches gave. The times that are listed leave out those searches' runs on the potentials.", "zero_point_terms": "They are harmonic, from the vibrations of 9 atoms at and around the reacting bonds, with all the others held.", "warnings": "The optimiser's points go through the program's interface for dynamics, which can warn of a trajectory's energy whenever the search jumps to an unrelated structure. A real change of electronic state at a given structure shows against its single point, and is then listed as a doubt."}, "known_errors": ["This sort of step hasn't been checked against measurements. Where 17 saddles from the same search were set against experiments, mostly for small molecules on silicon and metals, r²SCAN+rVV10's energy from the gas was off by 0.38 eV on average (70% of their mean size), and too low in 16.", "In a random 44 steps with a whole barrier, a harder search from another seed moved that by a mean 0.04 eV (3%), and lowered no highest saddle by over 0.05 eV, but in two it found only a barrier 0.3 or 0.5 eV (5 or 48%) higher. Of eight with a partial or stray path, it lowered one by 1.05 eV (75% of those barriers' mean). Of 11 with no barrier, it gave a saddle in one. ", "Energies are electronic ones, extrapolated to no smearing, with no zero-point, thermal or entropy terms and no spin–orbit coupling. They hold for this slab and coverage, and the slab's size wasn't varied for this case.", "The usual search tries only some starts, at nearby pairs of sites, so for a dissociation it can miss a much easier route, such as an attack from another side or by a farther atom."], "reacting_bonds": {"mechanism_searched": "One Cl–Cl bond parts. The halves were drawn towards open atoms of the surface, but are free to end anywhere, or to part further.", "site_and_mechanism": "with Cl drawn to S and Cl to S", "bonds_to_break": ["Cl49–Cl50"], "pairs_that_the_search_drew_together": ["S33–Cl49", "S34–Cl50"]}, "outcome": "One saddle was found on the path. The lowest product found is 2 Cl (each on 1 S).", "values": [{"quantity": "barrier", "definition": "The energy of the saddle less that of the path's start.", "eV": {"r²SCAN+rVV10": 1.46, "HSE06-D3(BJ)": 1.65, "rev-vdW-DF2": 1.35, "RPBE": 1.76}, "agreement": "The slab's 3 methods with dispersion span 0.30 eV, or 21% of r²SCAN+rVV10's value.", "zero_point_term_to_add_eV": {"r²SCAN+rVV10": -0.01}}, {"quantity": "saddle's energy from the gas", "definition": "The energy of the saddle less that of the reactants apart. It's negative where the saddle lies below the gas's level.", "eV": {"r²SCAN+rVV10": 1.21, "HSE06-D3(BJ)": 1.33, "rev-vdW-DF2": 1.09, "RPBE": 1.8}, "agreement": "The slab's 3 methods with dispersion agree on the sign, and span 0.24 eV, or 20% of r²SCAN+rVV10's value. RPBE, without dispersion, has the same sign as r²SCAN+rVV10.", "zero_point_term_to_add_eV": {"r²SCAN+rVV10": 0.01}}, {"quantity": "reverse barrier", "definition": "The energy of the saddle less that of the path's end.", "eV": {"r²SCAN+rVV10": 0.07, "HSE06-D3(BJ)": 0.15, "rev-vdW-DF2": 0.03, "RPBE": 0.01}, "agreement": "The slab's 3 methods with dispersion span 0.12 eV.", "zero_point_term_to_add_eV": {"r²SCAN+rVV10": -0.01}}, {"quantity": "largest rise", "definition": "Each method's own largest rise from one state to a later one, between the reactants and the products, among the states that it calculated. In r²SCAN+rVV10 it's from the path's start to the saddle.", "eV": {"r²SCAN+rVV10": 1.46, "HSE06-D3(BJ)": 1.65, "rev-vdW-DF2": 1.35, "RPBE": 1.8}, "agreement": "The slab's 3 methods with dispersion span 0.30 eV, or 21% of r²SCAN+rVV10's value.", "zero_point_term_to_add_eV": {"r²SCAN+rVV10": -0.01}}, {"quantity": "adsorption energy", "definition": "The energy of the path's start less that of the reactants apart. It's negative where the gas binds, before it reacts. Only places near the reacting sites were searched.", "eV": {"r²SCAN+rVV10": -0.25, "HSE06-D3(BJ)": -0.31, "rev-vdW-DF2": -0.26, "RPBE": 0.05}, "agreement": "The slab's 3 methods with dispersion agree on the sign, and span 0.06 eV, or 24% of r²SCAN+rVV10's value. RPBE, without dispersion, has the opposite sign to r²SCAN+rVV10.", "zero_point_term_to_add_eV": {"r²SCAN+rVV10": 0.01}}, {"quantity": "reaction energy", "definition": "The energy of the path's end less that of the reactants apart. It's negative where the step releases energy. The product is the minimum in which this path ends, and may not be the lowest.", "eV": {"r²SCAN+rVV10": 1.14, "HSE06-D3(BJ)": 1.18, "rev-vdW-DF2": 1.06, "RPBE": 1.8}, "agreement": "The slab's 3 methods with dispersion agree on the sign, and span 0.12 eV, or 11% of r²SCAN+rVV10's value. RPBE, without dispersion, has the same sign as r²SCAN+rVV10.", "zero_point_term_to_add_eV": {"r²SCAN+rVV10": 0.02}}, {"quantity": "reaction energy to the lowest product found", "definition": "The energy of the same bond's splitting, to the lowest product of a separate search over sites and conformers, which a learned potential proposed and DFT relaxed. No path to that product was calculated. This case's series take this value. In it Cl49 is bonded to S33; Cl50 is bonded to S48.", "eV": {"r²SCAN+rVV10": 1.02, "HSE06-D3(BJ)": 1.11, "rev-vdW-DF2": 0.93, "RPBE": 1.55}, "agreement": "The slab's 3 methods with dispersion agree on the sign, and span 0.18 eV, or 18% of r²SCAN+rVV10's value. RPBE, without dispersion, has the same sign as r²SCAN+rVV10."}], "rate_constants": {"about": "log₁₀ of rates in s⁻¹ over one saddle at one site, by harmonic transition-state theory. Each takes its method's energies, and r²SCAN+rVV10's quantum vibrations of the atoms that the zero-point terms cover, with those under 50 cm⁻¹ raised to that. The spread is that of the methods with dispersion. It isn't the whole error, since tunnelling, other paths, anharmonic motion and the other atoms' entropy are left out. None is given where a barrier is too low for the theory, or from a molecule that the method binds by under 3kT. They haven't been checked against measurements, and aren't rates of growth or etching.", "tables": [{"of": "From the gas over the saddle. It's for a free site and an ideal gas at 1 Torr, and holds while adsorbed molecules mostly desorb again. None is given where they would mostly fill the site.", "rates": [{"celsius": 25, "log10_per_second": {"r²SCAN+rVV10": -18.6, "HSE06-D3(BJ)": -20.7, "rev-vdW-DF2": -16.5, "RPBE": -28.6}, "spread_in_decades": 4.2}, {"celsius": 250, "log10_per_second": {"r²SCAN+rVV10": -9.4, "HSE06-D3(BJ)": -10.6, "rev-vdW-DF2": -8.3, "RPBE": -15.2}, "spread_in_decades": 2.3}, {"celsius": 600, "log10_per_second": {"r²SCAN+rVV10": -4.4, "HSE06-D3(BJ)": -5.2, "rev-vdW-DF2": -3.8, "RPBE": -7.9}, "spread_in_decades": 1.4}]}, {"of": "From the path's start over the saddle. The molecule can desorb instead, so this doesn't rank gases by how readily they react.", "rates": [{"celsius": 25, "log10_per_second": {"r²SCAN+rVV10": -12.5, "HSE06-D3(BJ)": -15.6, "rev-vdW-DF2": -10.6, "RPBE": null}, "spread_in_decades": 5.0}, {"celsius": 250, "log10_per_second": {"r²SCAN+rVV10": -1.9, "HSE06-D3(BJ)": -3.6, "rev-vdW-DF2": -0.8, "RPBE": null}, "spread_in_decades": 2.8}, {"celsius": 600, "log10_per_second": {"r²SCAN+rVV10": 3.8, "HSE06-D3(BJ)": 2.7, "rev-vdW-DF2": 4.4, "RPBE": null}, "spread_in_decades": 1.7}]}, {"of": "Backwards from the path's end over the saddle.", "rates": [{"celsius": 25, "log10_per_second": {"r²SCAN+rVV10": 11.4, "HSE06-D3(BJ)": 10.0, "rev-vdW-DF2": null, "RPBE": null}}, {"celsius": 250, "log10_per_second": {"r²SCAN+rVV10": 11.9, "HSE06-D3(BJ)": 11.1, "rev-vdW-DF2": null, "RPBE": null}}, {"celsius": 600, "log10_per_second": {"r²SCAN+rVV10": 12.2, "HSE06-D3(BJ)": 11.7, "rev-vdW-DF2": null, "RPBE": null}}]}]}, "states": {"about": "All of these are r²SCAN+rVV10's, unless a key names another method. An atom's number is its place in the cell, and a bonded neighbour is any atom within about 1.3 times the sum of the covalent radii, which at a saddle can be a mere contact. Energies count from the surface before the step, with any arriving gas far away. An imaginary wavenumber is from DFT's curvature along a direction that the optimiser's model gave, so its size is a lower limit. A slab's gap and edges are those of the whole thin slab at its k-points, surface states and underside included, so they aren't the material's own. Those points omit Γ, so they can overstate even the slab's gap, and serve only to compare states. Where a molecule has no bound empty level, its LUMO is a state of its box. The dipole is the whole cell's, and is positive where its positive end is on top.", "in_order": [{"state": "the surface before the step", "is": "a minimum", "bonded_neighbours_Å": {"S33": "W21 2.41, W20 2.41, W17 2.41", "S34": "W22 2.41, W17 2.41, W18 2.41"}, "bader_charges_e": {"S33": -0.73, "S34": -0.73}, "gap_eV": {"r²SCAN+rVV10": 2.11, "HSE06-D3(BJ)": 2.49}, "band_edges_from_the_vacuum_eV": {"r²SCAN+rVV10": {"highest_filled": -6.01, "lowest_empty": -3.9}, "HSE06-D3(BJ)": {"highest_filled": -6.19, "lowest_empty": -3.69}}, "dipole_e_Å": 0.0}, {"state": "the arriving gas", "is": "a molecule of Cl₂", "lengths_Å": {"Cl49–Cl50": 1.99}, "bonded_neighbours_Å": {"Cl49": "Cl50 1.99", "Cl50": "Cl49 1.99"}, "bader_charges_e": {"Cl49": 0.0, "Cl50": 0.0}, "homo_lumo_gap_eV": {"r²SCAN+rVV10": 3.47, "HSE06-D3(BJ)": 4.75}}, {"state": "the path's start", "is": "a minimum", "energy_eV": -0.25, "lengths_Å": {"Cl49–Cl50": 2.03, "S33–Cl49": 2.86, "S34–Cl50": 5.06}, "bonded_neighbours_Å": {"S33": "W21 2.40, W20 2.40, W17 2.40", "S34": "W18 2.41, W17 2.41, W22 2.41", "Cl49": "Cl50 2.03", "Cl50": "Cl49 2.03"}, "bader_charges_e": {"S33": -0.72, "S34": -0.72, "Cl49": -0.02, "Cl50": -0.05, "sum over the atoms from the gas": -0.08}, "gap_eV": {"r²SCAN+rVV10": 2.04, "HSE06-D3(BJ)": 2.49}, "dipole_e_Å": -0.17}, {"state": "the saddle", "is": "a saddle", "energy_eV": 1.21, "lengths_Å": {"Cl49–Cl50": 3.12, "S33–Cl49": 2.06, "S34–Cl50": 3.17}, "imaginary_wavenumber_per_cm": 100, "bonded_neighbours_Å": {"S33": "Cl49 2.06, W17 2.37, W21 2.37, W20 2.37", "S34": "W18 2.39, W17 2.41, W22 2.41", "Cl49": "S33 2.06", "Cl50": "none"}, "bader_charges_e": {"S33": -0.41, "S34": -0.65, "Cl49": -0.11, "Cl50": -0.58, "sum over the atoms from the gas": -0.69}, "gap_eV": {"r²SCAN+rVV10": 0.48, "HSE06-D3(BJ)": 0.94}, "dipole_e_Å": -0.79}, {"state": "the path's end", "is": "a minimum", "energy_eV": 1.14, "lengths_Å": {"Cl49–Cl50": 3.66, "S33–Cl49": 2.01, "S34–Cl50": 2.97}, "bonded_neighbours_Å": {"S33": "Cl49 2.01, W17 2.36, W20 2.36, W21 2.36", "S34": "W18 2.40, W17 2.40, W22 2.43", "Cl49": "S33 2.01", "Cl50": "none"}, "bader_charges_e": {"S33": -0.35, "S34": -0.64, "Cl49": -0.12, "Cl50": -0.63, "sum over the atoms from the gas": -0.75}, "gap_eV": {"r²SCAN+rVV10": 0.51, "HSE06-D3(BJ)": 1.04}, "dipole_e_Å": -0.68}]}, "structures": {"about": "Positions in Å of the reacting groups and the atoms that hold them, with the vacuum along +z. The minima and saddles are r²SCAN+rVV10's. The slab is periodic in its plane, so two bonded atoms may be printed a cell apart.", "the path's start": "W17 0.00 1.83 7.56; W18 -1.59 4.58 7.56; W20 1.58 -0.92 7.56; W21 3.17 1.83 7.56; W22 1.58 4.58 7.56; S33 1.59 0.92 9.11; S34 0.00 3.66 9.12; Cl49 0.98 1.32 11.87; Cl50 0.39 1.71 13.77", "the saddle": "W17 -0.04 1.86 7.52; W18 -1.59 4.58 7.55; W20 1.58 -0.95 7.55; W21 3.20 1.86 7.55; W22 1.58 4.58 7.53; S33 1.56 0.93 9.00; S34 -0.01 3.67 9.10; Cl49 1.16 1.16 11.00; Cl50 -1.51 2.62 11.69", "the path's end": "W17 -0.05 1.86 7.54; W18 -1.58 4.57 7.54; W20 1.59 -0.97 7.53; W21 3.22 1.85 7.53; W22 1.59 4.57 7.51; S33 1.58 0.92 8.96; S34 -0.01 3.68 9.11; Cl49 1.58 0.92 10.97; Cl50 -1.57 2.73 11.45"}, "run_times": ["search for the step's paths with the learned potential PET-MAD and D3(BJ) (50 atoms): 395 s on 16 vCPUs (AMD EPYC).", "starts for a second search with the learned potential PET-MAD and D3(BJ) (50 atoms): 127 s on 8 vCPUs (AMD EPYC).", "searches for saddles and their ends with a learned potential, and not DFT (50 atoms): 37 s on one shared H100.", "single points on a second search's paths with the learned potential PET-MAD and D3(BJ) (50 atoms): 18 s on 4 vCPUs (Intel Xeon).", "r²SCAN+rVV10 relaxation, with the learned potential PET-MAD choosing the steps, 6 runs (48 to 50 atoms): 52 to 181 s each on 16 vCPUs (AMD EPYC 9755, Intel Xeon, Intel Xeon 6975P-C).", "r²SCAN+rVV10 single point, with a search for lower electronic states, 9 runs (48 to 50 atoms): 108 to 429 s each on 16 vCPUs (AMD EPYC, AMD EPYC 9755, Intel Xeon, Intel Xeon 6975P-C, Intel Xeon Platinum 8488C).", "r²SCAN+rVV10 relaxation of a molecule in the DFT code, with the learned potential PET-MAD choosing the steps (2 atoms): 10 s on 8 vCPUs (AMD EPYC).", "r²SCAN+rVV10 single point of a molecule in the DFT code, with a search for lower electronic states (2 atoms): 13 s on 8 vCPUs (AMD EPYC).", "r²SCAN+rVV10 search for saddles and their ends in the DFT code, with the learned potential PET-MAD choosing the steps (50 atoms): 1,638 s on 16 vCPUs (AMD EPYC).", "rev-vdW-DF2 single point, with a search for lower electronic states, 2 runs (48 to 50 atoms): 49 to 149 s each on 16 vCPUs (AMD EPYC, AMD EPYC 9755).", "RPBE single point, with a search for lower electronic states, 2 runs (48 to 50 atoms): 67 to 137 s each on 16 vCPUs (AMD EPYC 9755).", "HSE06-D3(BJ) single point, with a search for lower electronic states (50 atoms): 18 s on one H100.", "rev-vdW-DF2 single point of a molecule in the DFT code, with a search for lower electronic states (2 atoms): 9 s on 8 vCPUs (AMD EPYC).", "RPBE single point of a molecule in the DFT code, with a search for lower electronic states (2 atoms): 5 s on 8 vCPUs (AMD EPYC).", "HSE06-D3(BJ) single point of a molecule in the DFT code, with a search for lower electronic states (2 atoms): 9 s on 8 vCPUs (AMD EPYC).", "HSE06-D3(BJ) single point, with a search for lower electronic states (48 atoms): 441 s on 16 vCPUs (Intel Xeon).", "rev-vdW-DF2 single points on 3 structures in the DFT code, with a search for lower electronic states (50 atoms): 232 s on 16 vCPUs (AMD EPYC 9R45).", "RPBE single points on 3 structures in the DFT code, with a search for lower electronic states (50 atoms): 279 s on 16 vCPUs (Intel Xeon).", "HSE06-D3(BJ) single points on 3 structures in the DFT code, with a search for lower electronic states (50 atoms): 4,241 s on 16 vCPUs (Intel Xeon).", "r²SCAN+rVV10 force constants by finite differences in the DFT code, 4 runs (48 to 50 atoms): 399 to 1,207 s each on 16 vCPUs (AMD EPYC, AMD EPYC 9755, Intel Xeon).", "r²SCAN+rVV10 force constants by finite differences in the DFT code (2 atoms): 23 s on 8 vCPUs (AMD EPYC)."]}